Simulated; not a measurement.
{"formula": "Ba3TiO5", "space_group": "I4/mcm", "property": "infrared spectrum", "method": {"name": "r²SCAN, from the harmonic vibrations at Γ and the Born charges", "program": "dft", "known_error": "In our tests of r²SCAN on 200 measured infrared and Raman lines of 41 crystals, half of the frequencies were within 1.6% and nine in ten within 7%, soft ones worst, but no intensity was compared with a measurement."}, "notes": ["By symmetry, the optical modes are 3A1g + 2B1g + 4B2g + 6Eg, seen in Raman spectra alone; 5A2u + 8Eu, seen in infrared spectra alone; and 2A1u + 3A2g + 3B1u + B2u, seen in neither.", "The lines are at their harmonic, transverse frequencies, and a negative one is imaginary. Stability away from Γ wasn't calculated. Only some are described one by one, mostly the strongest. Intensities are areas, averaged over directions and for a mole of the formula as it's written. A relative one has the largest as 100, and is null where symmetry forbids the line. Brackets give the direction of the field that is absorbed. Only the main shares of the kinetic energy are given. A line with no motion named may still stretch bonds.", "The remaining notes are on the crystal's structure and ground state.", "In a wide-gap oxide of Ti, V, Nb, Ta, Mo or W, the gap in r²SCAN is typically 0 to 15% below the measured edge of absorption, by our tests."], "caution": "Some of these results are doubtful; see the notes after them.", "values": {"infrared_active_lines": 13, "strongest_line_cm-1": null, "as_calculated_for_the_unstable_structure": {"strongest_line_cm-1": 712, "its_intensity_km_per_mol": 2030, "total_intensity_km_per_mol": 6646, "highest_polar_longitudinal_frequency_cm-1": 797, "lines": [{"frequency_cm-1": -62, "symmetry": "A2u (∥ c)", "relative_intensity": 17, "raman_active": false, "kinetic_energy": "Ba 53%, O 46%"}, {"frequency_cm-1": 95, "symmetry": "Eu (⊥ c)", "relative_intensity": 6, "raman_active": false, "kinetic_energy": "O 63%, Ba 34%"}, {"frequency_cm-1": 114, "symmetry": "Eu (⊥ c)", "relative_intensity": 27, "raman_active": false, "kinetic_energy": "Ba 54%, O 35%"}, {"frequency_cm-1": 133, "symmetry": "Eu (⊥ c)", "relative_intensity": 27, "raman_active": false, "kinetic_energy": "Ba 66%, O 28%"}, {"frequency_cm-1": 162, "symmetry": "A2u (∥ c)", "relative_intensity": 25, "raman_active": false, "kinetic_energy": "Ba 57%, O 42%"}, {"frequency_cm-1": 234, "symmetry": "Eu (⊥ c)", "relative_intensity": 37, "raman_active": false, "kinetic_energy": "O 98%"}, {"frequency_cm-1": 280, "symmetry": "Eu (⊥ c)", "relative_intensity": 5, "raman_active": false, "kinetic_energy": "O 80%, Ti 19%"}, {"frequency_cm-1": 706, "symmetry": "A2u (∥ c)", "relative_intensity": 73, "raman_active": false, "kinetic_energy": "O 63%, Ti 37%", "motion": "stretches Ti–O antisymmetrically"}, {"frequency_cm-1": 712, "symmetry": "Eu (⊥ c)", "relative_intensity": 100, "raman_active": false, "kinetic_energy": "O 69%, Ti 31%", "motion": "stretches Ti–O antisymmetrically"}, {"frequency_cm-1": 771, "symmetry": "B1u", "relative_intensity": null, "raman_active": false, "kinetic_energy": "O 100%", "motion": "stretches Ti–O symmetrically"}], "all_absorbing_lines_cm-1": [-62, 71, 95, 114, 133, 158, 162, 234, 280, 328, 380, 706, 712], "their_relative_intensities": [17, 3, 6, 27, 27, 5, 25, 37, 5, 1, 2, 73, 100]}}, "structure": {"cell": {"a": 7.31, "c": 11.894}, "sites": [["Ba", "4a", 0, 0, 0.25], ["Ba", "8h", 0.1799, 0.6799, 0], ["Ti", "4b", 0, 0.5, 0.25], ["O", "4c", 0, 0, 0], ["O", "16l", 0.1391, 0.6391, 0.3427]], "relaxed_in": "r²SCAN", "starting_structure": "a calculated one from the Materials Project"}, "ground_state": {"method": "r²SCAN", "program": "dft", "energy_above_hull_meV_per_atom": 0, "magnetic_order": "none"}, "notes_on_the_results": {"notes": ["No line or strength counts as a value, since the structure is unstable.", "The Born charges, as means over directions and each element's atoms, are 2.74 for Ba, 3.31 for Ti and −2.31 for O.", "An imaginary frequency means that in r²SCAN the crystal would distort along that vibration. Moving the atoms along the vibration at 62i cm⁻¹ would lower the space group to I4cm."]}, "run_times": {"this_property": ["r²SCAN DFPT Γ-point phonons, permittivity and Born charges with their ground state (18 atoms, 32 k-points, 64-point k-mesh for the field's response in a reduced basis): 2.9 min on 16 vCPUs (AMD EPYC)."]}}